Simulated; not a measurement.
{"material": "amorphous SiO₂/largely crystalline HfO₂ with an oxide layer of 75% B and 25% Ti", "family": "dipole layers between amorphous silica and largely crystalline hafnia", "design": {"dopant": "B", "codopant": "Ti", "share": 25}, "added_cations_1e14_per_cm2": {"B": 5.44, "Ti": 1.81}, "method": "Learned potentials made this structure. NEP89 quenched the two films, and PET-MAD relaxed them, and then, with every mass set to 25 u, melted the middle of the stack at 5000 K, held it at 3200 K for 4.5 ps, cooled it to 1400 K in 9 ps and then to 100 K, and relaxed it. r²SCAN at 500 eV (PAW, Γ point, dipole correction) then relaxed it for up to 12 steps, towards 0.12 eV/Å. Atoms tagged 0 stayed where the potentials put them, and those tagged 2 moved as one body. The undoped stacks' and crystalline oxides' values were calculated beforehand in the DFT code, with the same PAW files. A threshold shift is the vacuum step of a blank, which is the same stack with a layer of HfO₂, less this stack's.", "check_against_measurements": "This method missed its check: for six elements, differences between mean shifts were 0.32 V off, where 0.25 was allowed and predicting no change gives 0.44. That supports a large change's direction, and not its size. The other quantities are unchecked. No measured shift was compared for B. Measured with Ti alone, in other stacks: about +0.25 V for 1 nm of its oxide (Maeng et al., Applied Physics Letters 96, 082905, 2010).", "limits": "There is no silicon channel, gate metal or fixed charge, and the layer was put at the interface by hand. The potentials have no explicit long-range electrostatics. PET-MAD's energies favour large dipoles more than r²SCAN's do, so it probably exaggerates differences between layers. The slab's free faces can set its gap. The melt's height is fixed by an assumed volume for each oxide, which the added thickness mostly repeats.", "note": "This is one small glass. Its step scatters from glass to glass by 0.6 to 1.2 V, depending on the layer, so only the mean of many is a prediction. A state's shares are as the DFT code divides it among the atoms, and another division would give other shares.", "zero_of_the_shifts": "The blank only adds HfO₂ to HfO₂, which should shift nothing, yet its vacuum step lies 0.26 ± 0.05 V from that of the stack with no layer, for an unknown cause. So the zero of these shifts is unsure by about that much, and those from the blank were mostly more negative than the measured ones. This layer's mean shift is negative from the blank and positive from the stack with no layer, so the calculation doesn't show which way it moves a threshold.", "threshold_shift_of_all_cells_V": {"mean": -0.088, "standard_error": 0.072, "cells": 128, "mean_from_the_stack_with_no_layer": 0.177}, "r2SCAN": {"vacuum_step_hafnia_less_silica_eV": -1.38, "slab_gap_eV": 2.858, "highest_filled_state_shares": {"O": 0.95, "Si": 0.0, "Hf": 0.04, "B": 0.01, "Ti": 0.0}, "lowest_empty_state_shares": {"O": 0.19, "Si": 0.01, "Hf": 0.01, "B": 0.0, "Ti": 0.79}, "threshold_shift_V": 0.382, "largest_force_left_eV_per_angstrom": 0.105, "dopants": {"B": {"effective_coordination_number": 2.95, "oxygen_bond_angstrom": 1.364, "share_of_its_oxygens_on_Si": 0.24, "share_of_its_oxygens_on_Hf": 0.71}, "Ti": {"effective_coordination_number": 3.28, "oxygen_bond_angstrom": 1.787, "share_of_its_oxygens_on_Si": 0.71, "share_of_its_oxygens_on_Hf": 0.29}}, "Si_O_Si_bridges": 41, "oxygens_on_one_Si": 14, "O_O_bonds": 0}, "structure_from_the_learned_potentials": {"cell_angstrom": [10.5, 10.5, 29.0], "elements": "O O Si Si Si Si O Si O O O Si O O O O O O O O Si Si Si Si O O O O O O O Si O O O O O O Si O Si O O O Si Si Si Si O O Si Si Si O O O Si O O O O O O Si Si Si O O O O O O Hf O O O Hf O Hf O O Hf Hf O Hf O O O O Hf O Hf Hf O O O O O O O O O O O O O O O O Hf O O Hf Hf O Hf O O O O Hf Hf Hf O Hf Hf Hf Hf O O O O O O Hf O O O O Hf Hf O O Hf O O O O O B B B B O B Ti O O Ti O O O O O B", "tags": "010000111110011101010010010000100010011011011011111011111011000100110000112111222221222122211122112221212111111212222112121212211211222112112121111111111111111111111", "positions_angstrom": [[1.488, 1.186, 7.093], [3.632, 1.129, 10.421], [5.208, 3.607, 6.437], [2.001, 6.512, 8.658], [0.108, 1.765, 7.788], [2.524, 10.424, 6.867], [10.32, 2.899, 11.492], [8.965, 2.218, 15.275], [2.911, 2.728, 12.28], [7.416, 1.79, 15.295], [9.17, 2.481, 13.705], [10.142, 4.735, 8.088], [2.964, 9.984, 8.386], [9.64, 8.685, 10.589], [4.69, 9.289, 10.077], [9.937, 0.992, 15.691], [0.076, 7.246, 5.294], [8.475, 7.525, 12.869], [6.92, 10.474, 6.306], [5.589, 6.633, 11.818], [5.449, 0.636, 6.64], [6.545, 5.991, 6.579], [4.452, 5.466, 11.678], [3.738, 6.014, 6.302], [5.057, 3.62, 8.054], [6.8, 4.223, 10.183], [7.717, 6.801, 5.823], [5.443, 2.107, 5.96], [2.614, 6.814, 5.47], [1.752, 9.341, 5.936], [2.215, 7.242, 10.064], [5.653, 4.68, 9.117], [9.348, 0.839, 7.279], [1.266, 7.563, 7.662], [7.214, 9.36, 11.021], [9.539, 5.99, 7.267], [3.376, 6.123, 7.887], [2.439, 8.371, 12.491], [8.248, 4.858, 10.528], [9.103, 8.836, 6.409], [3.496, 9.228, 13.39], [0.504, 1.793, 9.309], [10.342, 3.314, 7.307], [9.441, 3.478, 16.226], [9.769, 3.654, 12.8], [9.23, 7.217, 6.223], [2.732, 1.204, 11.807], [0.732, 0.374, 16.385], [4.43, 5.085, 10.095], [9.204, 4.316, 9.348], [10.465, 1.473, 10.774], [4.172, 0.146, 9.265], [1.943, 7.083, 11.659], [0.27, 4.509, 13.701], [8.448, 6.465, 10.511], [0.358, 6.793, 11.861], [9.373, 7.374, 11.514], [7.96, 9.428, 8.503], [1.197, 0.733, 11.512], [9.078, 0.656, 10.498], [6.523, 4.466, 6.011], [3.907, 4.44, 5.874], [3.986, 0.092, 6.12], [8.471, 9.695, 10.074], [1.427, 7.761, 6.046], [8.323, 10.082, 7.077], [4.733, 4.223, 12.687], [2.932, 5.882, 12.11], [5.176, 6.732, 6.112], [1.083, 5.178, 8.698], [6.45, 5.825, 8.23], [5.37, 0.556, 8.259], [4.918, 8.082, 16.199], [9.21, 2.672, 19.0], [7.415, 4.244, 21.884], [9.358, 0.3, 20.085], [0.286, 5.127, 15.616], [7.334, 6.081, 18.187], [7.416, 8.025, 23.263], [0.42, 6.778, 21.681], [3.916, 4.25, 21.893], [5.666, 5.361, 22.167], [3.914, 8.028, 23.269], [3.886, 3.948, 18.959], [5.666, 0.116, 22.175], [0.416, 4.249, 21.893], [9.165, 1.479, 23.656], [2.103, 1.156, 16.048], [2.164, 1.484, 23.663], [3.915, 2.78, 23.287], [5.666, 1.481, 23.653], [0.409, 9.282, 19.421], [7.363, 7.483, 19.628], [1.975, 0.265, 20.051], [2.166, 9.176, 23.7], [2.165, 3.928, 23.706], [2.188, 5.387, 19.88], [2.166, 4.669, 16.219], [9.162, 3.924, 23.705], [0.418, 9.503, 21.883], [3.908, 1.531, 21.7], [6.16, 7.087, 15.031], [2.164, 6.734, 23.646], [6.869, 3.9, 16.908], [7.414, 1.526, 21.698], [1.862, 7.958, 19.828], [4.514, 6.691, 17.68], [5.51, 5.83, 20.01], [9.461, 7.954, 19.827], [5.483, 4.866, 18.173], [7.513, 9.109, 18.347], [3.904, 6.779, 21.683], [5.877, 2.187, 16.376], [0.417, 8.026, 23.268], [5.668, 9.172, 23.695], [2.166, 0.122, 22.181], [7.416, 9.499, 21.877], [5.634, 8.352, 20.105], [4.492, 3.948, 16.357], [3.914, 9.503, 21.883], [8.54, 4.392, 18.063], [0.415, 2.779, 23.288], [4.007, 7.41, 19.615], [9.167, 6.729, 23.635], [7.436, 1.636, 19.616], [9.166, 5.36, 22.167], [2.165, 5.366, 22.172], [3.898, 0.359, 19.239], [5.689, 0.578, 20.059], [5.669, 3.926, 23.706], [6.047, 9.633, 16.529], [3.84, 9.153, 18.365], [5.664, 6.732, 23.634], [0.417, 1.531, 21.7], [7.415, 2.777, 23.284], [6.946, 0.887, 17.76], [6.739, 3.398, 19.265], [9.164, 9.169, 23.693], [1.725, 3.13, 19.34], [0.371, 1.798, 19.612], [9.167, 0.116, 22.176], [3.556, 8.749, 14.936], [7.414, 6.773, 21.679], [0.326, 6.386, 19.365], [3.168, 0.264, 13.04], [8.666, 5.788, 15.047], [4.382, 1.388, 15.279], [9.224, 5.32, 20.012], [3.164, 3.665, 14.398], [6.873, 9.973, 17.558], [0.643, 8.115, 16.396], [3.293, 4.128, 15.688], [2.646, 4.141, 19.361], [8.535, 4.553, 12.136], [3.45, 1.258, 16.229], [5.682, 8.497, 11.335], [3.996, 1.38, 17.547], [0.868, 9.364, 15.876], [7.518, 6.414, 13.993], [0.662, 7.056, 15.585], [0.427, 8.02, 17.764], [5.04, 9.076, 12.873], [0.5, 0.41, 18.02], [10.308, 5.373, 17.691], [3.616, 3.518, 13.152]]}, "structure_after_r2SCAN": {"cell_angstrom": [10.5, 10.5, 29.0], "elements": "O O Si Si Si Si O Si O O O Si O O O O O O O O Si Si Si Si O O O O O O O Si O O O O O O Si O Si O O O Si Si Si Si O O Si Si Si O O O Si O O O O O O Si Si Si O O O O O O Hf O O O Hf O Hf O O Hf Hf O Hf O O O O Hf O Hf Hf O O O O O O O O O O O O O O O O Hf O O Hf Hf O Hf O O O O Hf Hf Hf O Hf Hf Hf Hf O O O O O O Hf O O O O Hf Hf O O Hf O O O O O B B B B O B Ti O O Ti O O O O O B", "tags": "010000111110011101010010010000100010011011011011111011111011000100110000112111222221222122211122112221212111111212222112121212211211222112112121111111111111111111111", "positions_angstrom": [[1.488, 1.186, 7.093], [3.622, 1.141, 10.398], [5.208, 3.607, 6.437], [2.001, 6.512, 8.658], [0.108, 1.765, 7.788], [2.524, 10.424, 6.867], [10.235, 2.839, 11.513], [8.686, 2.083, 15.17], [2.829, 2.72, 12.231], [7.154, 1.604, 15.234], [8.834, 2.468, 13.618], [10.142, 4.735, 8.088], [2.964, 9.984, 8.386], [9.594, 8.68, 10.619], [4.672, 9.282, 10.086], [9.699, 0.862, 15.486], [0.076, 7.246, 5.294], [8.386, 7.486, 12.847], [6.92, 10.474, 6.306], [5.606, 6.591, 11.859], [5.449, 0.636, 6.64], [6.545, 5.991, 6.579], [4.43, 5.466, 11.681], [3.738, 6.014, 6.302], [5.057, 3.62, 8.054], [6.789, 4.194, 10.165], [7.717, 6.801, 5.823], [5.443, 2.107, 5.96], [2.614, 6.814, 5.47], [1.752, 9.341, 5.936], [2.186, 7.244, 10.06], [5.653, 4.68, 9.117], [9.348, 0.839, 7.279], [1.266, 7.563, 7.662], [7.17, 9.379, 11.03], [9.539, 5.99, 7.267], [3.376, 6.123, 7.887], [2.324, 8.398, 12.442], [8.222, 4.869, 10.491], [9.103, 8.836, 6.409], [3.402, 9.213, 13.344], [0.482, 1.819, 9.311], [10.342, 3.314, 7.307], [9.161, 3.309, 16.163], [9.61, 3.588, 12.782], [9.23, 7.217, 6.223], [2.69, 1.193, 11.761], [0.432, 0.218, 16.266], [4.432, 5.11, 10.092], [9.202, 4.317, 9.344], [10.427, 1.448, 10.756], [4.172, 0.146, 9.265], [1.88, 7.079, 11.643], [0.128, 4.368, 13.717], [8.405, 6.476, 10.464], [0.301, 6.751, 11.843], [9.317, 7.353, 11.514], [7.96, 9.428, 8.503], [1.165, 0.698, 11.468], [9.043, 0.646, 10.462], [6.523, 4.466, 6.011], [3.907, 4.44, 5.874], [3.986, 0.092, 6.12], [8.434, 9.685, 10.079], [1.427, 7.761, 6.046], [8.323, 10.082, 7.077], [4.655, 4.196, 12.666], [2.919, 5.921, 12.104], [5.176, 6.732, 6.112], [1.083, 5.178, 8.698], [6.45, 5.825, 8.23], [5.37, 0.556, 8.259], [4.645, 7.875, 16.122], [8.807, 2.52, 18.958], [7.018, 4.064, 21.788], [8.976, 0.132, 19.981], [0.05, 4.959, 15.621], [6.964, 5.886, 18.12], [7.019, 7.845, 23.167], [0.023, 6.598, 21.586], [3.518, 4.07, 21.798], [5.269, 5.181, 22.072], [3.516, 7.848, 23.173], [3.478, 3.79, 18.86], [5.269, -0.063, 22.08], [0.018, 4.069, 21.798], [8.768, 1.299, 23.56], [1.826, 0.964, 15.946], [1.767, 1.304, 23.567], [3.518, 2.6, 23.191], [5.268, 1.301, 23.558], [-0.006, 9.136, 19.31], [6.981, 7.285, 19.56], [1.57, 0.103, 19.95], [1.768, 8.996, 23.604], [1.768, 3.749, 23.611], [1.811, 5.247, 19.785], [1.87, 4.376, 16.238], [8.765, 3.744, 23.609], [0.021, 9.323, 21.788], [3.511, 1.351, 21.604], [5.933, 6.946, 14.938], [1.767, 6.554, 23.551], [6.593, 3.726, 16.812], [7.017, 1.346, 21.602], [1.454, 7.804, 19.735], [4.162, 6.497, 17.584], [5.126, 5.628, 19.933], [9.076, 7.787, 19.771], [5.132, 4.655, 18.104], [7.186, 8.914, 18.308], [3.506, 6.599, 21.587], [5.627, 2.004, 16.331], [0.02, 7.846, 23.172], [5.27, 8.992, 23.599], [1.768, -0.058, 22.085], [7.018, 9.319, 21.781], [5.238, 8.141, 19.996], [4.214, 3.75, 16.331], [3.517, 9.324, 21.788], [8.214, 4.232, 17.97], [0.018, 2.599, 23.192], [3.605, 7.205, 19.508], [8.77, 6.549, 23.54], [7.061, 1.431, 19.533], [8.768, 5.18, 22.072], [1.768, 5.186, 22.076], [3.516, 0.157, 19.161], [5.313, 0.364, 19.962], [5.271, 3.746, 23.61], [5.758, 9.419, 16.461], [3.454, 8.96, 18.278], [5.266, 6.552, 23.538], [0.02, 1.351, 21.605], [7.018, 2.597, 23.188], [6.662, 0.674, 17.674], [6.261, 3.132, 19.14], [8.767, 8.99, 23.597], [1.288, 3.015, 19.212], [-0.005, 1.646, 19.515], [8.77, -0.064, 22.081], [3.363, 8.689, 14.873], [7.017, 6.593, 21.584], [-0.059, 6.246, 19.31], [3.144, 0.254, 12.979], [8.438, 5.669, 14.968], [4.101, 1.284, 15.226], [8.832, 5.162, 19.928], [2.988, 3.75, 14.313], [6.568, 9.768, 17.496], [0.351, 7.955, 16.339], [3.028, 3.968, 15.66], [2.241, 4.002, 19.241], [8.479, 4.577, 12.094], [3.165, 1.096, 16.164], [5.658, 8.478, 11.338], [3.68, 1.168, 17.487], [0.551, 9.194, 15.792], [7.342, 6.366, 13.905], [0.515, 6.866, 15.581], [-0.002, 7.886, 17.678], [4.958, 9.015, 12.866], [0.126, 0.281, 17.891], [9.957, 5.231, 17.627], [3.503, 3.529, 13.103]]}, "run_times": ["melt and quench of 2 cells with the learned potential PET-MAD, 64 runs (165 atoms): 2,406 to 5,073 s each on 4 vCPUs (AMD EPYC, Intel Xeon).", "r²SCAN relaxation, 128 runs (165 atoms): 118 to 1,093 s each on 16 vCPUs (AMD EPYC, Intel Xeon).", "HSE06 single point, 4 runs (165 atoms): 463 to 652 s each on 16 vCPUs (AMD EPYC, Intel Xeon)."]}